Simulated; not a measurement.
{"formula": "BaZrSe3", "space_group": "P6_3/mmc", "property": "pair of antisites", "of": {"defect": "Ba and Zr on each other's sites", "charge": 0}, "method": {"name": "r²SCAN+rVV10 supercell, relaxed in a fixed cell", "program": "dft", "known_error": "It wasn't checked against measurement; in our tests larger cells changed it by up to 0.52 eV, and may change it by more where the two atoms aren't neighbours or leave their sites."}, "notes": ["The remaining notes are on the crystal's structure and ground state.", "A real form can lie above another if it is made at high pressure or temperature. DFT can also misrank two forms, as r²SCAN puts rutile above anatase, and hcp Co above bcc."], "caution": "The crystal's structure or ground state is in some doubt; see the notes after the results.", "values": {"energy_to_exchange_two_nearby_atoms_eV": null}, "structure": {"cell": {"a": 7.161, "c": 6.389}, "sites": [["Ba", "2c", "1/3", "2/3", 0.25], ["Zr", "2a", 0, 0, 0], ["Se", "6h", 0.8268, 0.6536, 0.25]], "relaxed_in": "r²SCAN+rVV10", "starting_structure": "a calculated one from the Materials Project"}, "ground_state": {"method": "r²SCAN+rVV10", "program": "dft", "energy_above_hull_meV_per_atom": 76, "magnetic_order": "none"}, "notes_on_the_results": {"notes": ["Its energy isn't settled. Of the 32 atoms over 5.2 Å away, it moves 9 by more than the 0.5 Å that is allowed. The largest such move is Se's 1.68 Å, so the supercell may be too small for it, or the crystal unstable. The crystal itself has a lower form, into which the defect lets it relax. With both atoms back on their own sites, the supercell of 60 atoms relaxes to 21 meV per atom under the crystal, or 1.26 eV in all. There Zr has moved furthest, by 1.20 Å, and to within 0.1 Å the space group is P6_3cm. In a supercell of 60 atoms that repeats every 12.4 Å, the calculation gave 4.96 eV for the exchange of Ba–Zr (4.43 Å). The swap is set against the supercell relaxed without it, which lies 1.26 eV under the undistorted crystal. A lone swap's energy in this crystal may be very different, so nothing here counts as a value. A learned potential (PET-OMat) finds the crystal itself ready to distort, as DFT does, so DFT started from the undistorted crystal. Other minima weren't looked for, and one may be lower.", "The remaining notes are on the crystal's structure and ground state.", "The crystal lies 76 meV per atom above another structure of this formula, one from the Materials Project in space group Pnma.", "The ground state's bands, in r²SCAN+rVV10, touch or overlap only slightly, and that functional can close a real gap."]}, "run_times": {"this_property": ["The learned potential PET-OMat, relaxations of a supercell with an antisite pair (60 atoms, 1 defect position): 75 s on 16 vCPUs (AMD EPYC).", "r²SCAN+rVV10 relaxation in a fixed cell, 2 runs (60 atoms, 3×3×3 k-mesh): 5.9 min (12 steps) and 6.5 min (25 steps) on 16 vCPUs (AMD EPYC).", "r²SCAN+rVV10 single point, 5 runs: from 9 s (10 atoms, 750 k-points) to 6.2 min (60 atoms, 5×5×5 k-mesh) on 16 vCPUs (AMD EPYC), summing to 16 min.", "r²SCAN+rVV10 single point (10 atoms, 162 k-points): 12 s on 4 vCPUs (AMD EPYC).", "Together these used 7.8 vCPU-hours.", "Its runs, timed or not, include those on the perfect crystal."]}}